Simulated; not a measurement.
{"formula": "C12H24AgI3S6", "space_group": "C2/m", "property": "Bader charges", "method": {"name": "r²SCAN+rVV10, with Bader's analysis of the density", "program": "our DFT code", "known_error": "In our tests on over 100 crystals, our DFT code's and VASP's mean charges of an element differed by 0.01 e in the median, and by about 0.3 e at most, in perchlorates, where our DFT code's match a calculation with all the electrons."}, "notes": ["Sites are numbered by element in the order of the structure's list, and are given only where an element's atoms differ by 0.05 e or more.", "A Bader charge is not an oxidation state: in a salt it's usually smaller, and in an alloy it also counts how the atoms share the space.", "Our own script averages the atoms' charges, and gives any maximum of the density on a bond between two like atoms of a non-metal or metalloid to those atoms.", "The values leave out spin–orbit coupling.", "The remaining notes are on the crystal's structure and ground state.", "r²SCAN+rVV10 puts Cu's and Ag's filled d levels too high, so such a compound's gap is typically 0.6 to 1.1 eV too narrow, and can close."], "structure": {"cell": {"a": 18.493, "b": 11.673, "c": 5.161, "beta": 96.11}, "sites": [["Ag", "2a", 0, 0, 0], ["C", "8j", 0.0414, 0.2864, 0.0151], ["C", "8j", 0.1661, 0.158, 0.1852], ["C", "8j", 0.1796, 0.1218, 0.9105], ["H", "8j", 0.0621, 0.2684, 0.8286], ["H", "8j", 0.0625, 0.3694, 0.0845], ["H", "8j", 0.1659, 0.1915, 0.772], ["H", "8j", 0.1876, 0.0946, 0.3287], ["H", "8j", 0.1951, 0.2384, 0.2325], ["H", "8j", 0.2375, 0.103, 0.9083], ["S", "4i", 0.1294, 0, 0.7667], ["S", "8j", 0.0729, 0.1771, 0.2512], ["I", "2d", 0, 0.5, 0.5], ["I", "4i", 0.3409, 0, 0.4566]], "relaxed_in": "r²SCAN+rVV10", "starting_structure": "a measured one from the Crystallography Open Database"}, "values": {"mean_charges_e": {"Ag": 0.45, "C": -0.1, "H": 0.06, "S": 0.0, "I": -0.24}, "charges_of_unlike_sites_e": {"I1": 0.03, "I2": -0.38}, "mean_basin_volumes_Å3": {"Ag": 20.3, "C": 8.8, "H": 6.3, "S": 22.1, "I": 47.8}}, "ground_state": {"method": "r²SCAN+rVV10", "program": "our DFT code", "energy_above_hull_meV_per_atom": 60, "magnetic_order": "none"}, "run_times": {"this_property": ["Our DFT code, r²SCAN+rVV10 single point with Bader charges (46 atoms, 84 k-points): 19 s on 16 vCPUs (AMD EPYC)."]}}